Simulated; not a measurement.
{"formula": "Ag2Ga2TeSe3", "space_group": "C2", "property": "self-trapping of a carrier as a small polaron", "of": {"carrier": "hole"}, "method": {"name": "r²SCAN+rVV10 supercell at one k-point, searched from several distortions in PBEsol, with the carrier's self-interaction avoided by taking its energy from an orbital of the distorted, neutral cell and its forces from a run with a twentieth of it", "program": "VASP 6.6.1, with our DFT code for the permittivities", "known_error": "In 34 cases in oxides and halides, of which only three were free holes, it agreed with measurement on whether a carrier traps itself."}, "notes": ["A starting distortion around a single atom was calculated for Se, Ag and Te, and for no other element.", "Only a few of the crystal's bonds and sites were distorted, so a trap elsewhere isn't ruled out.", "The values leave out spin–orbit coupling.", "The remaining notes are on the crystal's structure and ground state.", "r²SCAN+rVV10 puts Cu's and Ag's filled d levels too high, so such a compound's gap is typically 0.6 to 1.1 eV too narrow, and can close."], "structure": {"cell": {"a": 12.629, "b": 6.01, "c": 6.144, "beta": 117.71}, "sites": [["Ag", "4c", 0.1343, 0, 0.8754], ["Ga", "4c", 0.1276, 0.4748, 0.3867], ["Te", "2a", 0, 0.7146, 0], ["Se", "2b", 0, 0.2561, 0.5], ["Se", "4c", 0.251, 0.2306, 0.286]], "relaxed_in": "r²SCAN+rVV10", "starting_structure": "a calculated one from the Materials Project"}, "values": {"trapping_energy_eV": 0.0}, "ground_state": {"method": "r²SCAN+rVV10", "program": "our DFT code", "energy_above_hull_meV_per_atom": 12, "magnetic_order": "none"}, "notes_on_the_results": {"notes": ["The supercell has 48 atoms, and its images lie 11.1 Å apart. In that cell, at one mean-value k-point, away from Γ, VASP relaxed six starting distortions with PBEsol, in which none bound the hole, and then the likeliest of them with r²SCAN+rVV10. In r²SCAN+rVV10, at that k-point, the undistorted cell's highest filled orbital is 39% on Se, 34% on Ag and 22% on Te, counting only what lies within spheres about the atoms.", "No self-trapped hole was found. From the likeliest starting structure it spread too far to count as localised in both functionals, even when the forces that it exerts on the atoms were artificially increased. So the trapping energy is given as 0. A large polaron, wider than the cell, isn't ruled out."]}, "run_times": {"this_property": ["Our DFT code, r²SCAN single point, 2 runs (8 atoms): 11 s (48 k-points) and 19 s (200 k-points) on 4 vCPUs.", "Our DFT code, r²SCAN single point with band energies, 2 runs (8 atoms, 120 k-points): 8 s (bands at 5 k-points) and 81 s (bands at 194 k-points) on 4 vCPUs.", "Our DFT code, r²SCAN DFPT Γ-point phonons, permittivity and Born charges with their ground state (8 atoms, 120 k-points, 7×7×7 k-mesh for the density and further k-points of its own for the field's response): 2.9 min on 16 vCPUs (AMD EPYC).", "pydefect, finite-size charge corrections: 2 s on 4 vCPUs (Intel Xeon)."]}}